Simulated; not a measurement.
{"formula": "CsOs(PO4)2", "space_group": "P-3", "property": "magnetic ground state among collinear orders", "method": {"name": "r²SCAN", "program": "dft", "known_error": "On insulators without a U in our tests, it told rightly whether a magnet has a net moment or is an antiferromagnet in 124 of 135, missed measured ordered moments by 0.4 μB on average, and gave an order to 9 of 22 that really have none. Its competing phases and elements may have used any of our builds. Put on one zero, their energies agreed within 0.13 meV per atom in nine of ten, but about one magnetic run in fifty ended in another state."}, "notes": ["The moments are spins alone, and a site's is that within a sphere whose radius is about 0.4 of its atom's shortest bond. That holds only a third to three quarters of a 4d or 5d ion's spin.", "A label such as O2 counts that element's sites, in the structure's order.", "The values with spin–orbit coupling rest on a further run, with no atom moved and the spins started along c. All the others leave it out.", "With spin–orbit coupling a gap in r²SCAN is usually too narrow, so it needn't be nearer the real one than the gap without.", "The magnetic orders were compared without spin–orbit coupling, which is strong on Os, and can change which is lowest."], "caution": "Some of these results are doubtful; see the notes after them.", "structure": {"cell": {"a": 4.87, "c": 9.174}, "sites": [["Cs", "1a", 0, 0, 0], ["Os", "1b", 0, 0, 0.5], ["P", "2d", "1/3", "2/3", 0.3138], ["O", "2d", "1/3", "2/3", 0.1524], ["O", "6g", 0.0598, 0.3491, 0.3763]], "relaxed_in": "r²SCAN", "starting_structure": "a calculated one, made by putting other elements into a structure from the Materials Project or the Crystallography Open Database and relaxing it with the learned potential PET-OMat"}, "values": {"magnetic_order": "antiferromagnetic", "kind_of_order_is_decided_in_this_method": true, "net_moment_μB_per_formula_unit": 0.0, "site_moments_μB": {"Os": [1.33, -1.33], "O2": [0.09, -0.09]}, "with_spin_orbit": {"sizes_of_spin_moments_μB": {"Os": 1.28}}, "without_it_on_the_same_k_points": {"sizes_of_spin_moments_μB": {"Os": 1.33}}, "list_of_orders": [{"order": "the ground state's order (spins opposed in 2/3 of the Os–Os pairs at 4.85 Å and all at 9.20 Å)", "energy_meV_per_magnetic_atom": -28}, {"order": "spins opposed in 2/3 of the Os–Os pairs at 4.85 Å and none at 9.20 Å", "energy_meV_per_magnetic_atom": -28}, {"order": "spins opposed in none of the Os–Os pairs at 4.85 Å and all at 9.20 Å", "energy_meV_per_magnetic_atom": 0.0}, {"order": "parallel spins", "energy_meV_per_magnetic_atom": 0}]}, "ground_state": {"method": "r²SCAN", "program": "dft", "energy_above_hull_meV_per_atom": 0}, "notes_on_the_results": {"notes": ["By their coarse meshes of k-points, the list's energies can be several meV off.", "Spins are opposed in 2/3 of the Os–Os pairs at 4.87 Å. The spins form alternating (011) layers, 3.8 Å apart.", "This is the lowest state found from five collinear starts. The list's distances and energies, per Os, are from rougher runs with fewer k-points, on the structure relaxed from parallel spins. With the two compared states relaxed and with the full k-points, this state lies 30 meV per Os below parallel spins. The list leaves out the state without moments, which lies at +802.", "By our own fit to the orders' energies, the Os–Os pairs at 4.85 Å favour opposed spins, yet this order has 1/3 of them parallel. So a non-collinear order, which this search leaves out, is likely to be lower.", "In its magnetic order, a distortion shifts atoms by up to 0.01 Å, which is averaged out in the structure that is given.", "Without a U, the gap in r²SCAN of a compound with moments on an open d shell can be several times too narrow."]}}